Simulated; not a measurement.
{"material": "amorphous Fe₆₀Co₂₀B₁₄Si₆", "nominal_atomic_percent": {"B": 14.0, "Co": 20.0, "Fe": 60.0, "Si": 6.0}, "how_its_cells_were_made": "The learned potential PET-OMat-S 1.0 cooled 4 melts of about 100 atoms (starting temperature 2500 to 2800 K) at 68 to 76 K/ps, with its pressure corrected to DFT's, to 45% of their starting temperature, and then to 300 K in a few ps. VASP, in r²SCAN at one k-point, with collinear spin from a ferromagnetic start, then relaxed each glass's atoms and volume at 0 K. So fast a quench leaves more disorder than a real glass has, and the composition may really crystallise or unmix.", "cell": "Number 3 of 4. One cell's values scatter about the glass's.", "atoms_in_the_cell": {"B": 14, "Co": 20, "Fe": 60, "Si": 6}, "structure": {"method": "A learned potential's quench, relaxed in r²SCAN by VASP.", "cubic_cell_side_angstrom": 10.248, "positions_angstrom": {"B": [[2.22, 0.24, 7.77], [9.59, 4.04, 4.49], [9.91, 0.26, 4.06], [5.79, 7.89, 3.33], [5.73, 4.8, 5.57], [0.65, 6.38, 7.51], [4.54, 7.09, 9.01], [7.28, 5.97, 1.59], [4.72, 0.76, 6.03], [9.9, 9.2, 7.17], [5.26, 2.96, 8.15], [1.47, 9.34, 0.29], [8.52, 0.56, 9.68], [0.81, 8.44, 1.66]], "Co": [[4.66, 0.22, 10.2], [1.18, 4.42, 7.48], [8.16, 2.65, 0.65], [6.06, 6.27, 10.22], [5.73, 9.99, 2.42], [8.7, 9.73, 5.72], [9.11, 7.27, 7.2], [1.72, 5.43, 1.01], [3.08, 5.68, 3.61], [3.5, 0.38, 4.12], [1.16, 2.07, 7.82], [8.19, 9.32, 8.29], [5.15, 4.1, 3.74], [3.11, 3.06, 4.01], [8.22, 4.95, 0.24], [1.36, 1.48, 3.86], [6.51, 7.38, 8.25], [4.28, 2.72, 10.07], [3.06, 8.91, 9.06], [5.51, 1.55, 4.33]], "Fe": [[8.31, 7.27, 9.83], [3.32, 9.55, 6.33], [5.35, 9.3, 4.91], [6.51, 3.78, 9.46], [1.54, 9.3, 3.69], [0.82, 0.36, 6.05], [0.5, 9.99, 8.78], [3.79, 8.29, 3.16], [9.44, 8.69, 2.99], [2.39, 1.05, 9.86], [9.21, 3.31, 8.69], [1.02, 3.24, 5.51], [2.84, 1.77, 5.97], [7.52, 3.76, 4.76], [1.23, 6.98, 3.16], [1.88, 2.46, 1.66], [3.3, 3.58, 7.91], [0.58, 0.37, 1.87], [0.8, 7.56, 9.62], [4.1, 1.21, 7.98], [3.33, 4.82, 5.8], [10.17, 5.46, 9.22], [9.57, 2.33, 2.99], [4.05, 5.12, 10.02], [9.04, 1.18, 7.65], [9.73, 6.54, 1.55], [8.46, 4.46, 2.58], [6.77, 5.87, 3.57], [8.26, 0.47, 1.63], [4.29, 1.84, 2.21], [4.96, 6.64, 4.86], [1.74, 3.63, 9.7], [2.62, 7.56, 1.13], [7.67, 0.41, 3.92], [10.18, 3.88, 0.98], [4.98, 2.94, 6.12], [2.59, 6.18, 8.45], [6.81, 0.95, 6.4], [9.18, 6.14, 4.21], [7.16, 3.43, 7.1], [7.55, 8.01, 4.4], [3.01, 10.0, 1.62], [1.52, 8.23, 7.22], [7.31, 8.02, 1.87], [6.67, 1.38, 8.77], [5.19, 5.24, 7.72], [0.15, 8.17, 5.26], [1.06, 4.34, 3.23], [5.35, 9.46, 8.03], [4.26, 7.47, 6.97], [7.18, 6.12, 6.08], [9.25, 4.75, 6.5], [6.86, 9.49, 10.23], [9.48, 9.1, 0.43], [4.89, 6.3, 2.1], [0.97, 5.8, 5.43], [5.98, 4.13, 1.49], [10.23, 1.65, 10.2], [6.96, 2.4, 2.81], [9.18, 2.02, 5.38]], "Si": [[6.15, 1.62, 0.81], [2.65, 7.49, 5.14], [7.77, 5.45, 8.3], [6.89, 8.55, 6.48], [4.85, 8.29, 0.63], [3.54, 4.16, 1.91]]}}, "density": {"method": "The volume that VASP's r²SCAN gave after the learned potential's quench.", "known_error": "Against 31 measured amorphous metals it was 3% high on average, and its root-mean-square error in a change was 9%.", "g_per_cm3": 7.48}}